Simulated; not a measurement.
{"formula": "Ni4Cu5", "space_group": "I4/mmm", "property": "magnetic ground state among collinear orders", "method": {"name": "r²SCAN", "program": "dft", "known_error": "On metals of V to Ni other than oxides and halides in our tests, it told rightly whether a magnet has a net moment or is an antiferromagnet in 82 of 96, made strong magnets' net moments 14% too large on average, and gave moments to 13 of 22 that have no magnetic order. Its competing phases and elements may have used any of our builds. Put on one zero, their energies agreed within 0.13 meV per atom in nine of ten, but about one magnetic run in fifty ended in another state."}, "notes": ["The moments are spins alone, and a site's is that within a sphere whose radius is about 0.4 of its atom's shortest bond.", "Moments that are too large can reverse the polarisation's sign, as they do in iron.", "In our tests r²SCAN made most magnetic metals' net moments too large, a few by over half. A weak moment can be several times too large, and even a large one may not be real."], "caution": "Some of these results are doubtful; see the notes after them.", "values": {"magnetic_order": "ferromagnetic", "kind_of_order_is_decided_in_this_method": true, "net_moment_μB_per_formula_unit": 1.69, "magnetisation_T": 0.2, "site_moments_μB": {"Ni": 0.46}, "spin_polarisation_at_fermi_level_percent": -60, "list_of_orders": [{"order": "parallel spins", "energy_meV_per_magnetic_atom": 0}, {"order": "spins opposed in 1/4 of the Ni–Ni pairs at 2.49 Å and all at 3.52 Å", "energy_meV_per_magnetic_atom": 8.8}, {"order": "spins opposed in 1/4 of the Ni–Ni pairs at 2.49 Å and none at 3.52 Å", "energy_meV_per_magnetic_atom": 9.0}, {"order": "spins opposed in 1/4 of the Ni–Ni pairs at 2.49 Å and half at 3.52 Å (0.3 μB on Ni)", "energy_meV_per_magnetic_atom": 11.9}]}, "structure": {"cell": {"a": 7.468, "c": 3.533}, "sites": [["Ni", "8h", 0.3335, 0.3335, 0], ["Cu", "2a", 0, 0, 0], ["Cu", "8i", 0.3317, 0, 0]], "relaxed_in": "r²SCAN", "starting_structure": "a calculated one from the Alexandria database"}, "ground_state": {"method": "r²SCAN", "program": "dft", "energy_above_hull_meV_per_atom": 55}, "notes_on_the_results": {"notes": ["By their coarse meshes of k-points, the list's energies can be several meV off.", "The polarisation is averaged over about 0.1 eV, and is negative since it favours the minority spin.", "Another structure of this formula, one from Alexandria in space group I4/mmm too but with its atoms arranged differently, lies 11 meV per atom below the crystal.", "DFT often gives a metal weak moments that the real one lacks, so this one's may not be real.", "This is the lowest state found from 12 collinear starts. The list's distances and energies, per Ni, are from rougher runs with fewer k-points, on the structure relaxed from parallel spins. With the two compared states relaxed and with the full k-points, the best other state lies 6.4 meV per Ni higher. The list leaves out further states, from +13.4 up."]}}